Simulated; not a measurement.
{"formula": "Sn", "space_group": "P6_3/mmc", "property": "plasma frequency and Fermi velocity", "method": {"name": "r²SCAN", "program": "The DFT code and BoltzTraP2 26.3.1", "known_error": "In our tests on 28 metals, its plasma frequencies missed the measured ones by 13% in the median and were mostly too high, most of all in the magnets Fe and FeSn, at 1.7 and 2.6 times the measured."}, "notes": ["BoltzTraP2 interpolated the bands from 14350 irreducible k-points. The sums over the Fermi surface are at 300 K, without spin–orbit coupling. The plasma frequency is Drude's, unscreened. All electrons are taken to have one mean free path λ, which isn't calculated. Correlations that make electrons heavier are left out."], "caution": "Some of these results are doubtful; see the notes after them.", "values": {"plasma_frequency_eV": 0.53, "rms_fermi_velocity_1e5_m_per_s": 4.12, "resistivity_times_mean_free_path_1e-16_ohm_m2": 827, "lowest_plasma_frequency_eV": 0.3, "highest_plasma_frequency_eV": 0.62, "resistivity_times_mean_free_path_along_best_axis_1e-16_ohm_m2": 657, "resistivity_times_mean_free_path_along_worst_axis_1e-16_ohm_m2": null}, "structure": {"cell": {"a": 4.629, "c": 7.623}, "sites": [["Sn", "4f", "1/3", "2/3", 0.0629]], "relaxed_in": "r²SCAN", "starting_structure": "a calculated one from the Alexandria database"}, "ground_state": {"method": "r²SCAN", "program": "dft", "energy_above_hull_meV_per_atom": 17, "magnetic_order": "none"}, "notes_on_the_results": {"notes": ["The plasma frequency is 0.62 eV in the ab plane and 0.30 along c, with a root mean square of 0.53. On their own k-mesh, these sums have 0.023 states per eV and atom at the Fermi level.", "The resistivity times λ is 657 × 10⁻¹⁶ Ω m² in the ab plane and 1700 along c, with a harmonic mean of 827. A product of over 999 isn't given as a value, since it is only rough, and the k-mesh's noise can make it far too low.", "These figures aren't quite converged: between the two densest k-meshes that were used, the lowest, the middle and the highest plasma frequency differ by 0.01, 0.02 and 0.02 eV, and their root mean square by 4%.", "In this method it has few carriers, whose number rests on a slight overlap of the bands, so these figures are only rough.", "The remaining notes are on the crystal's structure and ground state.", "Another structure of this formula, a measured one (COD 9008568) in space group Fd-3m, lies 17 meV per atom below the crystal.", "The ground state's bands, in r²SCAN, touch or overlap only slightly, and that functional can close a real gap."]}, "run_times": {"this_property": ["r²SCAN single point with band energies, 9 runs (4 atoms, 196 k-points): from 7 s (bands at 56 k-points) to 29 s (bands at 320 k-points) on 4 vCPUs, summing to 2.2 min.", "r²SCAN single point with band energies, 8 runs (4 atoms, 196 k-points): from 7 s (bands at 720 k-points) to 25 s (bands at 3,587 k-points) on 16 vCPUs (AMD EPYC), summing to 2.2 min.", "BoltzTraP2, band interpolation and Boltzmann transport, 5 runs (4 atoms, 4 bands): from 4 s (56 irreducible k-points) to 27 s (1,911 irreducible k-points) on 4 vCPUs, summing to 46 s.", "BoltzTraP2, band interpolation and Boltzmann transport, 2 runs (4 atoms, 4 bands): 2.5 min (5,220 irreducible k-points) and 24 min (14,350 irreducible k-points) on 32 vCPUs (AMD EPYC).", "Together these used 15 vCPU-hours."]}}